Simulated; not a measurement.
{"formula": "Y6PtTe3Se2", "space_group": "C2/m", "property": "plasma frequency and Fermi velocity", "method": {"name": "r²SCAN+rVV10", "program": "The DFT code and BoltzTraP2 26.3.1", "known_error": "In our tests on 28 metals, its plasma frequencies missed the measured ones by 13% in the median and were mostly too high, most of all in the magnets Fe and FeSn, at 1.7 and 2.6 times the measured."}, "notes": ["BoltzTraP2 interpolated the bands from 11441 irreducible k-points. The sums over the Fermi surface are at 300 K, without spin–orbit coupling. The plasma frequency is Drude's, unscreened. All electrons are taken to have one mean free path λ, which isn't calculated. Correlations that make electrons heavier are left out.", "These are the figures of the magnetic order that is given, and can change much with that order."], "caution": "The crystal's structure or ground state is in some doubt; see the notes after the results.", "structure": {"cell": {"a": 18.57, "b": 4.129, "c": 8.633, "beta": 104.42}, "sites": [["Y", "4i", 0.1547, 0, 0.0919], ["Y", "4i", 0.1712, 0, 0.5683], ["Y", "4i", 0.4981, 0, 0.781], ["Pt", "2a", 0, 0, 0], ["Te", "2c", 0, 0, 0.5], ["Te", "4i", 0.3275, 0, 0.1686], ["Se", "4i", 0.3318, 0, 0.6635]], "relaxed_in": "r²SCAN+rVV10", "starting_structure": "a calculated one from the Alexandria database"}, "values": {"plasma_frequency_eV": 2.26, "rms_fermi_velocity_1e5_m_per_s": 3.44, "resistivity_times_mean_free_path_1e-16_ohm_m2": 35.9, "lowest_plasma_frequency_eV": 1.89, "highest_plasma_frequency_eV": 2.63, "resistivity_times_mean_free_path_along_best_axis_1e-16_ohm_m2": 28.2, "resistivity_times_mean_free_path_along_worst_axis_1e-16_ohm_m2": 46.3, "spin_polarisation_of_current_percent": -4}, "ground_state": {"method": "r²SCAN+rVV10", "program": "dft", "energy_above_hull_meV_per_atom": 27, "magnetic_order": "ferromagnetic", "kind_of_order_is_decided_in_this_method": false}, "notes_on_the_results": {"notes": ["The plasma frequency is 2.63 eV along b, 2.19 at 5° from the normal to the ab plane and 1.89 at 5° from a, with a root mean square of 2.26.", "The resistivity times λ is 28.2 × 10⁻¹⁶ Ω m² along b, 37.7 normal to the ab plane and 46.3 along a, with a harmonic mean of 35.9.", "The mean plasma frequency is 1.56 eV for the majority spin and 1.63 eV for the minority spin, which add in squares. In these sums the two spins have 0.20 and 0.24 states per eV and atom, with root-mean-square velocities of 3.52 and 3.37 × 10⁵ m/s. With one relaxation time, the current's spin polarisation is 4%, in favour of the minority spin.", "The remaining notes are on the crystal's structure and ground state.", "DFT often gives a metal weak moments that the real one lacks, so this one's may not be real."]}, "run_times": {"this_property": ["r²SCAN+rVV10 single point with band energies, 29 runs (12 atoms, 288 k-points, spin-polarised): from 47 s (bands at 80 k-points) to 2.0 min (bands at 817 k-points) on 16 vCPUs (AMD EPYC), summing to 44 min.", "BoltzTraP2, band interpolation and Boltzmann transport, 4 runs (12 atoms): from 3 s (9 bands, 80 irreducible k-points) to 9 s (12 bands, 1,411 irreducible k-points) on 4 vCPUs, summing to 18 s.", "BoltzTraP2, band interpolation and Boltzmann transport, 2 runs (12 atoms, 12 bands): 35 s (3,818 irreducible k-points) and 6.4 min (11,441 irreducible k-points) on 32 vCPUs (Intel Xeon).", "Together these used 16 vCPU-hours."]}}